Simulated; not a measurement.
{"formula": "LaAsS3", "space_group": "Pna2_1", "property": "dielectric response", "method": {"name": "r²SCAN perturbation theory, at 0 K", "program": "dft", "known_error": "In our tests against measurements, in r²SCAN, electronic permittivities of main-group and closed-shell compounds were typically 4% too high (65 crystals), and static ones under 20 were 4% off (85, mostly measured at room temperature)."}, "notes": ["In our tests on crystals that have gaps under 1.5 eV and no Pb or Bi, the electronic permittivity was up to 40% off.", "The indices and the reflectance, at normal incidence, hold well below the gap and above the vibrations, and the polarisability is by Clausius and Mossotti's relation. A single permittivity is a mean over directions, and the single index and the reflectance follow from the mean electronic permittivity. The principal indices are listed lowest first, and the birefringence is their spread.", "Tensors have x along a and y in the plane of a and b, and a Born tensor is that of the atom at its site's listed position, with a row for each direction of the field. An element's sites are numbered in the structure's order.", "The listed frequencies are harmonic, at Γ and transverse, with each degenerate set given once. Stability away from Γ wasn't calculated.", "The static permittivity is for a cell that keeps its shape, so it leaves out any part from a piezoelectric strain.", "The remaining notes are on the crystal's structure and ground state.", "The gap in r²SCAN is typically 20 to 30% too narrow, by our tests."], "caution": "Some of these results are doubtful; see the notes after them.", "values": {"static_permittivity": 19.7, "electronic_permittivity": 8.04, "ionic_permittivity": 11.6, "refractive_index": 2.84, "principal_refractive_indices": [2.786, 2.837, 2.884], "birefringence": 0.098, "reflectance_below_the_gap": 0.229, "electronic_polarisability_Å3_per_formula_unit": 20.0, "static_permittivity_tensor": [[18.9, 0, 0], [0, 19.4, 0], [0, 0, 20.8]], "electronic_permittivity_tensor": [[8.32, 0, 0], [0, 7.76, 0], [0, 0, 8.05]], "born_charges_e": [{"site": "La", "mean": 4.29, "tensor": [[4.52, -0.36, -0.63], [0.09, 4.37, -0.5], [0.15, -0.6, 3.97]]}, {"site": "As", "mean": 3.21, "tensor": [[3.33, -0.59, 0.37], [-1.12, 2.79, 0.18], [0.61, -0.43, 3.52]]}, {"site": "S1", "mean": -2.49, "tensor": [[-2.01, -0.53, 0.72], [-0.48, -2.31, -0.4], [0.79, -0.73, -3.15]]}, {"site": "S2", "mean": -2.42, "tensor": [[-2.28, -0.25, -0.2], [-0.18, -2.58, -0.36], [-0.09, -0.24, -2.41]]}, {"site": "S3", "mean": -2.58, "tensor": [[-3.57, -0.62, -0.73], [-1.02, -2.26, -1.02], [-0.21, -0.59, -1.92]]}], "infrared_active_frequencies_cm-1": [62, 67, 70, 74, 75, 83, 91, 98, 100, 112, 120, 121, 125, 129, 136, 138, 141, 150, 157, 163, 171, 174, 175, 178, 180, 186, 202, 211, 221, 234, 249, 251, 265, 276, 278, 285, 308, 334, 338, 338, 357, 363], "permittivity_that_each_adds": [0.19, 0.01, 0.04, 0.37, 0.04, 0.04, 0.47, 1.02, 1.51, 0.66, 0.03, 0.02, 0.37, 0.09, 0.05, 0.06, 0.0, 0.1, 1.46, 0.58, 0.12, 0.01, 0.64, 0.22, 0.11, 0.05, 0.22, 0.06, 0.0, 0.0, 0.72, 0.01, 0.03, 0.84, 0.19, 0.61, 0.58, 0.0, 0.01, 0.02, 0.06, 0.0], "other_optical_frequencies_cm-1": [45, 62, 79, 87, 102, 125, 142, 151, 172, 184, 240, 268, 292, 293, 350], "highest_polar_longitudinal_frequency_cm-1": 367}, "structure": {"cell": {"a": 7.515, "b": 6.637, "c": 9.602}, "sites": [["La", "4a", 0.1109, 0.0406, 0], ["As", "4a", 0.0415, 0.5381, 0.2138], ["S", "4a", 0.0327, 0.3591, 0.4955], ["S", "4a", 0.1695, 0.8214, 0.3019], ["S", "4a", 0.2017, 0.8502, 0.6826]], "relaxed_in": "r²SCAN", "starting_structure": "a calculated one from the Alexandria database"}, "ground_state": {"method": "r²SCAN", "program": "dft", "energy_above_hull_meV_per_atom": 39, "magnetic_order": "none"}, "notes_on_the_results": {"notes": ["The k-mesh may be coarse for the vibrations. It wasn't refined further, since a small error in their forces would change the static permittivity by under 4%.", "The least direct gap is only 1.46 eV in r²SCAN, whose gaps are usually too narrow, so the electronic permittivity and the figures that grow with it may be too large. In our tests r²SCAN's ε∞ was 7% above measurement in GaAs, but 29% in Cu₂O, whose band edge has d states.", "Of the 11.6 that the ions add to the mean permittivity, 1.51 comes from the vibration at 100 cm⁻¹ (kinetic energy 49% La, 33% As and 17% S), 1.46 from that at 157 cm⁻¹ (77% S and 15% As) and 1.02 from that at 98 cm⁻¹ (47% La, 36% As and 17% S). The lowest vibration that adds 0.1 or more is at 62 cm⁻¹ (68% La, 20% S and 12% As), and adds 0.19. The polar vibrations' mean frequency, weighted by what each adds and taken over inverse squares, is 127 cm⁻¹.", "The lowest optical vibration's kinetic energy is 60% La, 24% S and 16% As, and the highest one's 78% S and 22% As.", "The remaining notes are on the crystal's structure and ground state.", "Another structure of this formula, one built by analogy with a form of LaAsO₃, in space group P2_1/m, lies 33 meV per atom below the crystal."]}, "run_times": {"this_property": ["r²SCAN DFPT Γ-point phonons, permittivity and Born charges with their ground state (20 atoms, 54 k-points, further k-points of its own for the field's response): 2.1 min on 16 vCPUs (AMD EPYC)."]}}